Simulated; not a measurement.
{"property": "capture of carriers at a defect's level", "host": "3C-SiC", "formula": "SiC", "space_group": "F-43m", "defect": "Au on a site of Si", "symbol": "Au_Si", "level": "(0/-1)", "series": ["Capture at the levels of Au_Si in 3C-SiC", "Capture at the (0/-1) level of Au_Si in 3C-SiC, alone and with a neighbouring defect", "Capture at the (0/-1) level of defects on a site of Si in 3C-SiC", "Capture at the (0/-1) level of Au on a group-IV site, in several hosts"], "method": "Every value is calculated by DFT, and not measured, in our plane-wave PAW DFT code. Each is under its method's name: the screened hybrid HSE06; DD-r²SCAN, which is r²SCAN with a share of 1/ε∞ = 0.153 of unscreened exact exchange; the middle-range hybrid HISS; or plain r²SCAN, whose gap is too narrow. The cell has 216 sites, on r²SCAN's lattice, with a shifted 2×2×2 k-mesh and smooth cutoffs centred on 390 eV (HSE06 and HISS) and 420 eV (DD-r²SCAN and r²SCAN). Each charge's start came from a search of many sites, shapes and spins in r²SCAN and HSE06. HSE06 relaxed those starts. To find two states that a downhill path joins, one charge's structure is then given the other charge and relaxed. Each method relaxed both states at those spins, and followed each along the line through the minima, with closed shells kept unpolarised. Lower electronic states were searched for at both minima's structures, and not at the other points. The points take a looser SCF tolerance than the default, which moved a test's energy by under 0.2 meV. Where the carrier leaves its orbital on the defect, the difference of the two curves is extended as a straight line. Levels have Kumagai and Oba's correction (Phys. Rev. B 89, 195205), and count from that method's own band edges. The ions beyond the cell are added, as a second vibration that a point charge displaces, to the relaxation energies, Huang–Rhys factors, light, barriers and cross-sections. Cross-sections follow Alkauskas, Yan and Van de Walle (Phys. Rev. B 90, 075202), on each method's anharmonic curves. All take HSE06's electron–phonon coupling with the bands within 26 meV of the edge, uncorrected for the cell's charge, and a point charge's Sommerfeld factor at HSE06's harmonic mean mass. That analysis is by our own code. There is no spin–orbit coupling, dispersion term, vibrational entropy or narrowing of the gap by vibrations.", "lab_check": {"result": "This kind missed most of the marks that were set before it was compared with measurements. Only its levels passed. The figures are HSE06's, mostly for Si, Ge and GaN, and no gate oxide or silicon nitride was checked.", "levels": "Passed in HSE06 and DD-r²SCAN, and missed in the other two. 55 of 57 were found, and missed by 0.13 eV on average (10% of the gap), and by up to 0.67. DD-r²SCAN's missed by 0.13, HISS's by 0.18 and r²SCAN's by 0.28. Differences within a host missed by 0.14 eV, which is 90% of their mean size, though those over 0.2 eV had the right sign in 93% of pairs. The only three in oxides (Ga₂O₃ and ZnO) were all about 0.4 eV too shallow (34 to 71% of their depth). HSE06's gaps of GaN and AlN are 8% too narrow, and the other hybrids' 5 to 16% too wide. Oxides' gaps may be further off.", "relaxation_energies": "Missed. 20 were too large by 0.17 eV on average (53% of the measured mean), as an offset and not a factor, and the other hybrids' were larger still. In GaN about 0.07 eV of that comes from how the measured ones are defined. Changes within a host were good to 28%, and those over 0.1 eV had the right sign in 96% of pairs. Ten phonon energies were 37% too low, largely as they leave out the ions beyond the cell.", "light": "Missed. All 16 energies were too low, by 0.45 eV on average (17%; DD-r²SCAN's missed by 12% and HISS's by 11%) and by up to 1.3 in ZnO, though changes over 0.2 eV within a host all had the right sign. Ten widths in GaN were within 11% on average, but their order was unreliable.", "cross_sections": "Missed badly. 30 of 44 got a value. The 16 that release under three times their relaxation energy were off by a median factor of 10, and by up to 10⁵. The other 14 were off by a median factor of about 6,000, and by up to 10¹⁰ or more, nearly all too low, as were all 7 at attractive centres.", "barriers": "Missed. The cross-sections' own had a value for only 11, which missed by 0.02 eV on average, or as much as their size. Of the 16 classical barriers on the curves, 8 were under 0.1 eV, and the rest were 0.12 to 2.3 eV. So a high barrier or a small cross-section here doesn't show that the real capture is slow."}, "known_error": "A random sample, of 69 levels of 25 defects, was repeated in HSE06 in a cell about twice as large, at one k-point. In gaps over 2 eV the levels moved by 0.3% of the gap on average, the relaxation energies by 1.5% of their mean and the barriers by 5% of theirs. In narrower gaps those were 1.3%, 7% and 27%, the last mostly in a few cases. Cross-sections typically moved under twofold, but at worst by over 10⁵ (in Ge). By the later, fuller set of those repeats, about one in nine distances between the minima, and one in seven Huang–Rhys factors, moved by 10% or more. Searching 26 crossings in all coordinates changed their barriers by about 20% of their mean, and lowered 5 by over 0.1 eV. In a small cell, VASP's HSE06 repeated 172 sums of the two relaxation energies to 0.3% of their mean in the wider gaps, and to 0.5% in the narrower. In one more it ended in another electronic state, and was 55% higher. A barrier that rests on an extended curve is rough. Searching 47 defects again, with three times the random moves, found a state that was over 0.1 eV lower at 5 of their 154 stable charges (3%), all in oxides.", "definitions": "Q is the mass-weighted distance along the straight line from the higher charge's minimum (x = 0) to the lower's (x = 1). A charge's relaxation energy is its energy at the other's structure above its own minimum. Its phonon energy is from the cell's curvature along Q about that minimum, and its Huang–Rhys factor counts the phonons in its relaxation. A barrier on the curves is the least classical energy at which the two states meet, with the carrier at its band's edge. Tunnelling or a crossing off the line can make a real activation energy far lower, and a repulsive centre's field adds to it. Marcus's is (released − λ)²/4λ, for the mean relaxation energy λ, where the two are within twofold. A capture is inverted if it releases more than the final charge's relaxation energy. Light's energies are vertical ones, between the level and that band's edge. They're given where they lie in the gap and both charges keep the carrier on the defect, and don't show that it glows. A width is at half height, for a Gaussian. It takes one vibration along the line for all those in the cell, and so is narrower than they would give wherever soft and stiff ones both take part. A cross-section is for direct capture by many phonons alone, into one final structure, and is the coefficient over √(3kT/m), with the density-of-states mass. It leaves out capture through excited or hydrogen-like states, other vibrations, Auger capture and light, so a real one can be far larger. The carrier is taken to be in its band, though many oxides trap holes by themselves. A host's atom between the sites, with an empty site beside it, has sometimes just swung aside by about 1 Å, with its bonds whole. A small v is a vacancy.", "notes_with_values_in_HSE06_unless_they_name_another_method": ["Some of these results are doubtful; see the notes after them."], "band_gap_eV": {"HSE06": 2.23, "DD-r²SCAN": 2.6, "HISS": 2.75, "r²SCAN": 1.72}, "level_above_valence_band_eV": {"HSE06": 1.65, "DD-r²SCAN": 1.84, "HISS": 1.95, "r²SCAN": 1.34}, "distance_between_the_minima_u½Å": {"HSE06": 1.04, "DD-r²SCAN": 1.12, "HISS": 1.02, "r²SCAN": 0.97}, "longest_move_of_an_atom_Å": {"HSE06": 0.06, "DD-r²SCAN": 0.06, "HISS": 0.06, "r²SCAN": 0.05}, "part_of_each_relaxation_energy_from_ions_beyond_the_cell_eV": 0.08, "states": [{"charge": 0, "net_spin_μB": 3, "structure_in_HSE06": "One Au lies on a 4-fold site of Si, with 4 C at 2.12 Å.", "relaxation_energy_eV": {"HSE06": 0.25, "DD-r²SCAN": 0.26, "HISS": 0.27, "r²SCAN": 0.23}, "phonon_energy_meV": {"HSE06": 36, "DD-r²SCAN": 35, "HISS": 39, "r²SCAN": 36}, "Huang_Rhys_factor": {"HSE06": 5.4, "DD-r²SCAN": 6.0, "HISS": 5.6, "r²SCAN": 4.9}}, {"charge": -1, "net_spin_μB": 2, "structure_in_HSE06": "One Au lies on a 4-fold site of Si, with 4 C at 2.11 to 2.15 Å.", "relaxation_energy_eV": {"HSE06": 0.25, "DD-r²SCAN": 0.25, "HISS": 0.27, "r²SCAN": 0.23}, "phonon_energy_meV": {"HSE06": 37, "DD-r²SCAN": 35, "HISS": 40, "r²SCAN": 37}, "Huang_Rhys_factor": {"HSE06": 5.2, "DD-r²SCAN": 5.5, "HISS": 5.5, "r²SCAN": 4.6}}], "electron_capture": {"reaction": "Au_Si(0) + e⁻ → Au_Si(-1)", "centre": "neutral", "energy_released_eV": {"HSE06": 0.58, "DD-r²SCAN": 0.77, "HISS": 0.8, "r²SCAN": 0.38}, "barrier_rests_on_an_extended_curve_in": "HSE06, DD-r²SCAN, HISS and r²SCAN", "barrier_on_the_curves_eV": {"r²SCAN": 0.03}, "Marcus's_barrier_eV": {"HSE06": 0.11, "DD-r²SCAN": 0.25, "HISS": 0.26, "r²SCAN": 0.03}, "emitted_light_eV": {"HSE06": 0.33, "DD-r²SCAN": 0.52, "HISS": 0.53, "r²SCAN": 0.16}, "its_width_at_0_K_eV": {"DD-r²SCAN": 0.28, "HISS": 0.31}, "absorbed_light_that_frees_the_carrier_eV": {"HSE06": 0.83, "DD-r²SCAN": 1.03, "HISS": 1.07, "r²SCAN": 0.62}, "direct_multiphonon_cross_section_at_300_K_cm²": {"HSE06": 5.7e-16, "DD-r²SCAN": 6e-17, "HISS": 7.6e-17, "r²SCAN": 2.5e-15}, "its_range_among_the_hybrids_in_decades": 1.0, "in_HSE06": {"coupling_eV_per_u½Å": 0.036, "coupling_taken_at": "Au_Si(-1)", "Sommerfeld_factor_at_300_K": 1.0, "coefficient_at_300_K_cm³_per_s": 1.2e-08, "cross_section_cm²": {"150 K": 6e-16, "450 K": 6.5e-16}, "its_activation_energy_near_300_K_eV": 0.0}}, "hole_capture": {"reaction": "Au_Si(-1) + h⁺ → Au_Si(0)", "centre": "attractive", "energy_released_eV": {"HSE06": 1.65, "DD-r²SCAN": 1.84, "HISS": 1.95, "r²SCAN": 1.34}, "barrier_rests_on_an_extended_curve_in": "DD-r²SCAN and r²SCAN", "barrier_on_the_curves_eV": {"HISS": "over 2.5"}, "Marcus's_barrier_eV": {"HSE06": 1.96, "DD-r²SCAN": 2.42, "HISS": "over 2.5", "r²SCAN": 1.34}, "emitted_light_eV": {"HSE06": 1.39, "DD-r²SCAN": 1.57, "HISS": 1.68, "r²SCAN": 1.11}, "its_width_at_0_K_eV": {"HSE06": 0.3, "DD-r²SCAN": 0.3, "HISS": 0.31, "r²SCAN": 0.29}, "absorbed_light_that_frees_the_carrier_eV": {"HSE06": 1.89, "DD-r²SCAN": 2.09, "HISS": 2.22, "r²SCAN": 1.57}, "doubts_on_the_cross_section": "In HSE06 the capture releases over three times its relaxation energy, where one vibration gives far too little, and other routes usually take over. An attractive centre often captures much faster through its hydrogen-like states.", "direct_multiphonon_cross_section_at_300_K_cm²": {"HSE06": 1.6e-23, "DD-r²SCAN": "under 1e-24", "HISS": "under 1e-24", "r²SCAN": 3.9e-21}, "in_HSE06": {"coupling_eV_per_u½Å": 0.02, "coupling_taken_at": "Au_Si(-1)", "Sommerfeld_factor_at_300_K": 11.0, "coefficient_at_300_K_cm³_per_s": 1.5e-16, "cross_section_cm²": {"150 K": 8.4e-24, "450 K": 5.5e-23}, "its_activation_energy_near_300_K_eV": 0.06}}, "agreement_between_methods": {"the_level_lies": {"in the gap's upper half": "HSE06, DD-r²SCAN, HISS and r²SCAN"}, "the_lower_barrier_on_the_curves_is": {"the electron's": "HSE06, DD-r²SCAN, HISS and r²SCAN"}, "the_electron's_capture_is": {"inverted": "HSE06, DD-r²SCAN, HISS and r²SCAN"}, "the_hole's_capture_is": {"inverted": "HSE06, DD-r²SCAN, HISS and r²SCAN"}, "range_of_λ_among_the_hybrids_as_percent_of_its_mean": 8}, "atoms_in_HSE06": {"orbital_that_takes_the_carrier": "By Löwdin's projections at x = 0.5 and one k-point, which can make like atoms differ, it has 26% on C4 (mostly p), 24% on C2 (mostly p) and 18% on Au1 (mostly d), and 3% on the half of the atoms that is furthest from the defect.", "bonds_and_near_distances_that_change_most_Å_from_0_to_-1": ["Si3–C4 1.854 → 1.803", "Si2–C2 1.854 → 1.805", "C1–Au1 2.123 → 2.150", "C3–Au1 2.123 → 2.150", "Si1–C4 1.854 → 1.834", "C4–Si4 1.854 → 1.835"], "columns": "atom | place at x = 0, in Å from the defect's middle | move to x = 1, in Å | moments at x = 0 and 1, in μB | Bader charges likewise", "nearest_atoms": ["Au1 | 0.00 0.00 0.00 | 0.00 0.00 -0.06 | 0.68 0.48 | 0.24 0.17", "C1 | -1.23 -1.23 1.23 | 0.01 0.00 0.00 | 0.30 0.28 | -2.27 -2.31", "C2 | 1.23 -1.23 -1.23 | 0.03 -0.03 0.03 | 0.30 0.12 | -2.27 -2.46", "C3 | 1.23 1.23 1.23 | 0.00 -0.01 0.00 | 0.30 0.28 | -2.27 -2.31", "Si1 | -2.21 -0.01 -2.21 | 0.01 0.03 0.02 | 0.04 0.03 | 2.86 2.86", "Si2 | 2.21 -2.21 0.01 | 0.01 -0.01 -0.01 | 0.04 0.01 | 2.86 2.88", "Si3 | -2.21 2.21 0.01 | -0.01 0.01 -0.01 | 0.04 0.01 | 2.86 2.88", "Si4 | 0.01 2.21 -2.21 | -0.03 -0.01 0.02 | 0.04 0.03 | 2.86 2.86"]}, "curves_in_HSE06": {"columns": "x | Q in u½Å | the cell's energy in eV above its own minimum, of Au_Si(0) | of Au_Si(-1). Brackets mark a point that the curve leaves out, as one charge's electrons are changing their state there or before it, and a dash one that wasn't obtained.", "points": ["-4.07 | -4.22 | 2.591 | –", "-2.95 | -3.06 | 1.392 | –", "-1.90 | -1.98 | 0.592 | –", "-0.90 | -0.94 | 0.136 | (0.433)", "0.00 | 0.00 | 0.000 | 0.166", "0.25 | 0.26 | 0.011 | 0.097", "0.50 | 0.52 | 0.043 | 0.043", "0.75 | 0.78 | 0.097 | 0.011", "1.00 | 1.04 | 0.174 | 0.000", "1.90 | 1.97 | 0.637 | 0.146", "2.81 | 2.92 | 1.426 | 0.612", "3.71 | 3.85 | 2.528 | 1.413", "4.63 | 4.80 | (3.986) | 2.616"]}, "host_crystal": {"primitive_cell_Å": ["2.1783 -2.1783 0.0000", "-2.1783 0.0000 -2.1783", "2.1783 2.1783 0.0000"], "supercell_matrix": [[-3, 0, 3], [-3, 0, -3], [-3, -6, -3]], "nearest_image_Å": 13.1, "means_over_directions_in_r²SCAN": {"optical_permittivity": 6.55, "static_permittivity": 9.86, "mean_longitudinal_optical_phonon_meV": 121}, "masses_of_one_band_and_valley_in_HSE06": {"electron": {"density_of_states": 0.32, "harmonic_mean": 0.28}, "hole": {"density_of_states": 1.7, "harmonic_mean": 0.46}}}, "notes_on_the_results": {"notes_with_values_in_HSE06_unless_they_name_another_method": ["In the search for starts Au_Si(-1) had another spin within 0.1 eV, so its spin is undecided."]}, "run_times": ["HSE06 relaxation and search for lower electronic states in our DFT code, 3 runs (216 atoms): 34 to 118 s each on one H100.", "HSE06 in our DFT code: both charges' relaxations, the points of both curves, and the searches for lower electronic states (216 atoms): 393 s on one H100.", "HSE06 relaxation of the perfect supercell, and band edges in the primitive cell, in our DFT code (216 atoms): 14 s on one H200.", "HSE06 electron–phonon couplings with the band edges in our DFT code (216 atoms): 129 s on one H100.", "DD-r²SCAN in our DFT code: both charges' relaxations, the points of both curves, and the searches for lower electronic states (216 atoms): 584 s on one H100.", "DD-r²SCAN relaxation of the perfect supercell, and band edges in the primitive cell, in our DFT code (216 atoms): 22 s on one H100.", "HISS in our DFT code: both charges' relaxations, the points of both curves, and the searches for lower electronic states (216 atoms): 455 s on one H100.", "HISS relaxation of the perfect supercell, and band edges in the primitive cell, in our DFT code (216 atoms): 27 s on one H200.", "r²SCAN in our DFT code: both charges' relaxations, the points of both curves, and the searches for lower electronic states (216 atoms): 1,878 s on 32 vCPUs (Intel Xeon 6975P-C).", "r²SCAN relaxation of the perfect supercell, and band edges in the primitive cell, in our DFT code (216 atoms): 41 s on 32 vCPUs (AMD EPYC 9755)."]}